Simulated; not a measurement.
{"formula": "BaYb2NiO5", "space_group": "Immm", "property": "a calculation that gave no result", "of": {"calculation": "the dielectric response"}, "method": {"name": "the dielectric response, for the crystal as relaxed in r²SCAN+U (U = 2.4 eV on Ni)", "program": "dft"}, "notes": ["Perturbation theory here doesn't take r²SCAN+U with spin. So this calculation moves atoms for the vibrations and the Born charges, and takes the electronic permittivity from HSE06, or failing that from PBEsol. It also repeats the whole in PBEsol, for comparison.", "The remaining notes are on the crystal's structure and ground state.", "A real form can lie above another if it is made at high pressure or temperature. DFT can also misrank two forms, as r²SCAN puts rutile above anatase, and hcp Co above bcc.", "r²SCAN binds trivalent Yb too weakly, by about 0.6 eV for each Yb atom beyond its usual error, and divalent YbCl₂ by 0.4, in our tests against measurement. It also puts Yb's filled 4f levels too high, which narrows the gap of a compound of divalent Yb or closes it.", "Beside the open 4f shell of trivalent Ce, Eu or Yb, the gap in r²SCAN+U usually opens at the 4f levels, and was 4 to 8 times too narrow in our tests on five oxides.", "r²SCAN+U can choose the wrong magnetic order, or give one to a crystal that really has none."], "structure": {"cell": {"a": 3.748, "b": 5.688, "c": 11.195}, "sites": [["Ba", "2a", 0, 0, 0], ["Yb", "4j", 0.5, 0, 0.2968], ["Ni", "2c", 0.5, 0.5, 0], ["O", "2d", 0.5, 0, 0.5], ["O", "8l", 0, 0.2394, 0.3496]], "relaxed_in": "r²SCAN+U (U = 2.4 eV on Ni)", "starting_structure": "a measured one from the Crystallography Open Database"}, "ground_state": {"method": "r²SCAN+U", "program": "dft", "energy_above_hull_meV_per_atom": 21, "magnetic_order": "antiferromagnetic"}, "notes_on_the_results": {"notes": ["The electrons did not reach self-consistency.", "The remaining notes are on the crystal's structure and ground state.", "Another structure of this formula, a measured one (COD 1006038) in space group Pnma, lies 21 meV per atom below the crystal."]}, "run_times": {"this_calculation": ["r²SCAN+U single point with Berry-phase polarisation (18 atoms, 6×6×6 k-mesh, spin-polarised): 4.6 min on 16 vCPUs (AMD EPYC).", "r²SCAN+U single point with Berry-phase polarisation, with its SCF unconverged, 2 runs (18 atoms, 6×6×6 k-mesh, spin-polarised): 8.0 to 11 min each on 16 vCPUs.", "Together these used 6.4 vCPU-hours."]}}